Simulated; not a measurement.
{"formula": "Ta2O5", "space_group": "C2", "property": "surface energy and band edges", "of": {"face": "(1 1 -3)", "terminations": ["TaO, with TaO4 at 0.68 Å beneath it as cut", "TaO4, with TaO at 0.68 Å beneath it as cut"]}, "method": {"name": "r²SCAN on a slab", "program": "dft"}, "notes": ["The cut breaks 18.1 Ta–O (1.89 to 2.35 Å) bonds per nm², for the two new faces together.", "The slab's two sides differ, so its energy and stress are their means, and any pair of numbers is in the order of the terminations.", "The slab is bare and stoichiometric. A learned potential (PET-OMat) chose its cut.", "The values leave out spin–orbit coupling.", "The remaining notes are on the crystal's structure and ground state.", "The gap in r²SCAN is typically 20 to 30% too narrow, by our tests."], "caution": "Some of these results are doubtful; see the notes after them.", "structure": {"cell": {"a": 6.028, "b": 5.129, "c": 5.768, "beta": 118.21}, "sites": [["Ta", "4c", 0.1906, 0, 0.7938], ["O", "2a", 0, 0.7608, 0], ["O", "4c", 0.0751, 0.3295, 0.8522], ["O", "4c", 0.1751, 0.9763, 0.4597]], "relaxed_in": "r²SCAN", "starting_structure": "a calculated one from the Materials Project", "slab": {"atoms": 63, "thickness_A": 16.0, "surface_cell": {"a": 3.96, "b": 11.18, "gamma": 90.9}}}, "values": {"mean_surface_energy_J_per_m2": null, "ionisation_energy_eV": null, "electron_affinity_eV": null}, "ground_state": {"method": "r²SCAN", "program": "dft", "energy_above_hull_meV_per_atom": 413, "magnetic_order": "none"}, "notes_on_the_results": {"notes": ["As cut, the slab has an electric field inside, from a polar cut or from charge that passes between its sides, and it wasn't relaxed. Another termination of this face needn't have one. Such a field tilts a slab's levels, and makes its energy depend on its thickness. So its figures are unreliable, and none is given as a value.", "The remaining notes are on the crystal's structure and ground state.", "The crystal lies 413 meV per atom above another structure of this formula, one built by analogy with a form of Nb₂O₅, in space group C2/c."], "on_the_method": {"known_error": "None applies, since it gives no value."}}, "run_times": {"this_property": ["The learned potential PET-OMat, first guess at the structure, which DFT may not use (7 atoms): 14 s on 4 vCPUs (AMD EPYC).", "The learned potential PET-OMat, screening and relaxations of candidate slabs, 4 runs (at most 128 atoms): from 73 s (1 face) to 7.5 min (13 faces) on 16 vCPUs (AMD EPYC), summing to 15 min.", "r²SCAN single point, 7 runs: from 15 s (28 atoms, 36 k-points, cell with vacuum) to 2.9 min (63 atoms, 70 k-points, cell with vacuum) on 16 vCPUs (AMD EPYC), summing to 7.9 min.", "r²SCAN single point, 5 runs: from 6 s (7 atoms, 180 k-points) to 21 s (21 atoms, 36 k-points, cell with vacuum) on 4 vCPUs (AMD EPYC), summing to 54 s.", "r²SCAN relaxation in a fixed cell, 2 runs (25 k-points, cell with vacuum): 14 s (21 atoms, 8 steps) and 16 s (28 atoms, 5 steps) on 16 vCPUs (AMD EPYC).", "r²SCAN single point with band energies (28 atoms, 36 k-points, bands at 34 k-points, cell with vacuum): 25 s on 16 vCPUs (AMD EPYC).", "r²SCAN single point with band energies, 2 runs (7 atoms, bands at 1 k-point): 6 s (98 k-points) and 7 s (147 k-points) on 4 vCPUs (AMD EPYC).", "HSE06 single point with band energies (7 atoms, 147 k-points, bands at 5 k-points): 19 s on 16 vCPUs (AMD EPYC).", "HSE06 single point (21 atoms, 16 k-points, cell with vacuum): 98 s on 16 vCPUs (AMD EPYC).", "Together these used 6.9 vCPU-hours.", "These runs were for 3 cuts of its faces together."]}}